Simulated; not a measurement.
{"formula": "C15H13ClN4O", "space_group": "P-1", "property": "electric field gradients and quadrupole couplings", "method": {"name": "r²SCAN+rVV10", "program": "dft", "known_error": "In our tests on 74 crystals, 83 quadrupole couplings of various elements lay typically 10% from the measured ones, and within 25% four times in five, though small ones can be far off."}, "notes": ["The gradients are for atoms at rest. Vzz is the tensor's principal value of largest size. A coupling is the size of eQVzz/h, for the isotope's tabulated quadrupole moment Q (Stone, IAEA, INDC(NDS)-0833, 2021). A site's number counts its element's sites in the structure's order.", "Our tests had no ²H, and no ¹⁴N in a molecule. Where water or a CH₃, NH₃ or NH₄ group turns, a measured coupling is an average, and can be far smaller.", "The remaining notes are on the crystal's structure and ground state.", "In a crystal of molecules, the gap in r²SCAN+rVV10 was typically 35 to 45% narrower than by G₀W₀ in our tests."], "caution": "Some of these results are doubtful; see the notes after them.", "structure": {"cell": {"a": 7.029, "b": 7.342, "c": 14.095, "alpha": 88.55, "beta": 78.74, "gamma": 71.33}, "sites": [["C", "2i", 0.0011, 0.1709, 0.127], ["C", "2i", 0.0286, 0.0522, 0.205], ["C", "2i", 0.0703, 0.329, 0.1192], ["C", "2i", 0.1301, 0.0927, 0.2728], ["C", "2i", 0.1675, 0.3707, 0.189], ["C", "2i", 0.2009, 0.2492, 0.2658], ["C", "2i", 0.2313, 0.518, 0.5178], ["C", "2i", 0.2323, 0.547, 0.1835], ["C", "2i", 0.2322, 0.3327, 0.5422], ["C", "2i", 0.2825, 0.6291, 0.5805], ["C", "2i", 0.2839, 0.2596, 0.6284], ["C", "2i", 0.3338, 0.5576, 0.6676], ["C", "2i", 0.3341, 0.372, 0.6925], ["C", "2i", 0.3825, 0.2872, 0.783], ["C", "2i", 0.5007, 0.2211, 0.9209], ["H", "2i", 0.0342, 0.065, 0.7861], ["H", "2i", 0.0462, 0.4237, 0.0593], ["H", "2i", 0.0788, 0.8583, 0.9264], ["H", "2i", 0.1614, 0.6436, 0.1304], ["H", "2i", 0.1928, 0.5741, 0.4497], ["H", "2i", 0.1829, 0.6243, 0.2539], ["H", "2i", 0.1933, 0.2441, 0.4936], ["H", "2i", 0.2838, 0.7728, 0.5615], ["H", "2i", 0.2777, 0.279, 0.3203], ["H", "2i", 0.2877, 0.1146, 0.647], ["H", "2i", 0.3716, 0.6451, 0.7167], ["H", "2i", 0.4107, -0.0302, 0.9348], ["H", "2i", 0.5104, 0.4158, 0.0939], ["O", "2i", 0.4184, 0.7706, 0.009], ["N", "2i", 0.3457, 0.1293, 0.8134], ["N", "2i", 0.4167, 0.0913, 0.8977], ["N", "2i", 0.4577, 0.4897, 0.1593], ["N", "2i", 0.4752, 0.3504, 0.8474], ["Cl", "2i", 0.1598, 0.9484, 0.3724]], "relaxed_in": "r²SCAN+rVV10", "starting_structure": "a measured one from the Crystallography Open Database"}, "values": {"sites": {"C1": {"Vzz_1e21_V_per_m2": 3.01, "asymmetry": 0.09}, "C2": {"Vzz_1e21_V_per_m2": 2.65, "asymmetry": 0.28}, "C3": {"Vzz_1e21_V_per_m2": 2.57, "asymmetry": 0.31}, "C4": {"Vzz_1e21_V_per_m2": -3.65, "asymmetry": 0.72}, "C5": {"Vzz_1e21_V_per_m2": 2.67, "asymmetry": 0.36}, "C6": {"Vzz_1e21_V_per_m2": 2.35, "asymmetry": 0.21}, "C7": {"Vzz_1e21_V_per_m2": 3.06, "asymmetry": 0.14}, "C8": {"Vzz_1e21_V_per_m2": 2.5, "asymmetry": 0.41}, "C9": {"Vzz_1e21_V_per_m2": 3.01, "asymmetry": 0.11}, "C10": {"Vzz_1e21_V_per_m2": 2.92, "asymmetry": 0.16}, "C11": {"Vzz_1e21_V_per_m2": 2.89, "asymmetry": 0.22}, "C12": {"Vzz_1e21_V_per_m2": 3.09, "asymmetry": 0.24}, "C13": {"Vzz_1e21_V_per_m2": -2.06, "asymmetry": 0.89}, "C14": {"Vzz_1e21_V_per_m2": -2.25, "asymmetry": 0.16}, "C15": {"Vzz_1e21_V_per_m2": 1.36, "asymmetry": 0.78}, "H1": {"Vzz_1e21_V_per_m2": 2.85, "asymmetry": 0.06, "isotope": "2H", "quadrupole_coupling_size_MHz": 0.197, "highest_NQR_line_MHz": 0.151}, "H2": {"Vzz_1e21_V_per_m2": 2.94, "asymmetry": 0.07, "isotope": "2H", "quadrupole_coupling_size_MHz": 0.203, "highest_NQR_line_MHz": 0.156}, "H3": {"Vzz_1e21_V_per_m2": 2.85, "asymmetry": 0.06, "isotope": "2H", "quadrupole_coupling_size_MHz": 0.197, "highest_NQR_line_MHz": 0.151}, "H4": {"Vzz_1e21_V_per_m2": 2.62, "asymmetry": 0.03, "isotope": "2H", "quadrupole_coupling_size_MHz": 0.181, "highest_NQR_line_MHz": 0.137}, "H5": {"Vzz_1e21_V_per_m2": 2.89, "asymmetry": 0.06, "isotope": "2H", "quadrupole_coupling_size_MHz": 0.2, "highest_NQR_line_MHz": 0.153}, "H6": {"Vzz_1e21_V_per_m2": 2.65, "asymmetry": 0.04, "isotope": "2H", "quadrupole_coupling_size_MHz": 0.183, "highest_NQR_line_MHz": 0.139}, "H7": {"Vzz_1e21_V_per_m2": 2.86, "asymmetry": 0.06, "isotope": "2H", "quadrupole_coupling_size_MHz": 0.198, "highest_NQR_line_MHz": 0.151}, "H8": {"Vzz_1e21_V_per_m2": 2.89, "asymmetry": 0.07, "isotope": "2H", "quadrupole_coupling_size_MHz": 0.2, "highest_NQR_line_MHz": 0.153}, "H9": {"Vzz_1e21_V_per_m2": 2.88, "asymmetry": 0.07, "isotope": "2H", "quadrupole_coupling_size_MHz": 0.199, "highest_NQR_line_MHz": 0.153}, "H10": {"Vzz_1e21_V_per_m2": 2.88, "asymmetry": 0.05, "isotope": "2H", "quadrupole_coupling_size_MHz": 0.199, "highest_NQR_line_MHz": 0.152}, "H11": {"Vzz_1e21_V_per_m2": 2.84, "asymmetry": 0.05, "isotope": "2H", "quadrupole_coupling_size_MHz": 0.196, "highest_NQR_line_MHz": 0.15}, "H12": {"Vzz_1e21_V_per_m2": 2.64, "asymmetry": 0.24, "isotope": "2H", "quadrupole_coupling_size_MHz": 0.183, "highest_NQR_line_MHz": 0.148}, "H13": {"Vzz_1e21_V_per_m2": 3.05, "asymmetry": 0.22, "isotope": "2H", "quadrupole_coupling_size_MHz": 0.211, "highest_NQR_line_MHz": 0.17}, "O": {"Vzz_1e21_V_per_m2": 12.3, "asymmetry": 0.72, "isotope": "17O", "quadrupole_coupling_size_MHz": 7.6, "highest_NQR_line_MHz": 2.11}, "N1": {"Vzz_1e21_V_per_m2": 8.29, "asymmetry": 0.97, "isotope": "14N", "quadrupole_coupling_size_MHz": 4.1, "highest_NQR_line_MHz": 4.06}, "N2": {"Vzz_1e21_V_per_m2": -7.5, "asymmetry": 0.76, "isotope": "14N", "quadrupole_coupling_size_MHz": 3.7, "highest_NQR_line_MHz": 3.48}, "N3": {"Vzz_1e21_V_per_m2": -13.6, "asymmetry": 0.7, "isotope": "14N", "quadrupole_coupling_size_MHz": 6.7, "highest_NQR_line_MHz": 6.21}, "N4": {"Vzz_1e21_V_per_m2": -8.92, "asymmetry": 0.45, "isotope": "14N", "quadrupole_coupling_size_MHz": 4.41, "highest_NQR_line_MHz": 3.8}, "Cl": {"Vzz_1e21_V_per_m2": 34.5, "asymmetry": 0.09, "Vzz_axis": "towards a neighbouring C", "isotope": "35Cl", "quadrupole_coupling_size_MHz": 68.1, "highest_NQR_line_MHz": 34.1}}}, "ground_state": {"method": "r²SCAN+rVV10", "program": "dft", "energy_above_hull_meV_per_atom": 275, "magnetic_order": "none"}, "notes_on_the_results": {"notes": ["By Löwdin's projections, Cl's p orbital along the axis of Vzz holds 1.28 electrons, and the two across it 1.94 each on average. These counts move charge from anions to cations, so they compare only between sites with like neighbours, and to about 0.03 electron. In our tests such counts followed large changes of a gradient, but not always those of about 10%.", "Where the asymmetry is near 1, Vzz's sign and axis say little.", "The remaining notes are on the crystal's structure and ground state.", "Its volume ends 6% smaller than in the measured structure from which it began. The calculation leaves out thermal and zero-point expansion."]}, "run_times": {"this_property": ["r²SCAN+rVV10 single point with electric field gradients (68 atoms, 60 k-points): 24 s on 16 vCPUs (AMD EPYC).", "r²SCAN+rVV10 single point (68 atoms, 60 k-points): 46 s on 16 vCPUs (AMD EPYC).", "Together these used 19 vCPU-minutes."]}}